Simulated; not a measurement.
{"fragment": "cyclo[CH2CH2CH2CH2CH]", "formula": "C5H9", "face": "RuAl(100)", "about": "Part of a network of reactions for the thermal atomic layer deposition of RuAl on itself. The slab was cut from the crystal at rev-vdW-DF2's lattice (a = 2.993 Å), and is 8.8 Å thick, with its lowest 57% of atoms held and Al outermost. In rev-vdW-DF2 it had the lowest surface energy of 8 endings of 5 low-index faces that aren't polar, each in its smallest cell, at chemical potentials midway between those of the film's equilibria with its two neighbouring solids. In rev-vdW-DF2's tests of this slab with Cl, CO and an adatom, a finer k-mesh than the energies' moved an energy of adsorption by up to 0.02 eV (0.9%), a wider cell (where the site was the same) by 0.02 eV (0.9%), and more held layers by 0.02 eV (1.2%), where the percentages are of those energies' mean size.", "method": "Plane-wave PAW DFT. rev-vdW-DF2 made the structures and vibrations, from starts that learned potentials proposed, and r²SCAN+rVV10, optB88-vdW and RPBE are single points on those structures. optB88-vdW is close kin to rev-vdW-DF2, so their agreement shows little, and RPBE has no dispersion, so it binds large fragments too weakly. A star marks what is adsorbed. Each fragment is alone in its cell on a clean face, where a film that grows is crowded and rough. Energies are electronic, with no zero-point energy unless they say so. The slab is Al48Ru36, with its lowest 48 atoms held, in a cell of 1.07 nm² by 27.5 Å, with a dipole correction. Its k-mesh is 2×2 shifted for structures and 3×3 for energies, which are extrapolated from a Gaussian smearing of 0.2 eV. Each energy had a search for lower electronic states. rev-vdW-DF2's also tested for a magnet, and the other methods have spin only where it found one. Free molecules and solids were relaxed in rev-vdW-DF2 too, in cells and meshes of their own, and each method has one cutoff for them and the slab. Atoms count as bonded within 1.22 times the sum of their covalent radii plus 0.1 Å, and hollows of different stacking aren't told apart. Wavenumbers are with the slab held still, so by the reduced mass the stretch of a bond to one of its atoms is too low, by up to about half where that atom is much the lighter.", "search": "The learned potential PET-MAD relaxed 112 starts, which were made by docking it at random sites. It then tried 96 changes to the lowest. Another learned potential relaxed 144 more starts. DFT relaxed 5 of the proposed structures.", "known_errors": ["Against 9 binding energies of H, O and small molecules on Ru, Rh and Ir, derived from measurements, the mean absolute error was 0.33 eV (29% of the mean size) in rev-vdW-DF2, 0.49 (43%) in r²SCAN+rVV10, 0.33 (29%) in optB88-vdW and 0.29 (25%) in RPBE. In rev-vdW-DF2, all of them were too strong. RPBE's error is mostly that of NH₃ and two alkanes, which it binds too weakly or not at all. In rev-vdW-DF2, 7 differences between them of over 0.2 eV (0.61 on average) were 25% off, and 100% had the right sign. So rev-vdW-DF2 missed our pass mark (0.2 eV and 25%, with differences under 50% off and 85% right in sign). Trends between faces are barely tested. No measured case had a halogen, a precursor or a large ligand, or was on Mo or a compound.", "A random 75 early fragments were searched again, about three times as hard and from another seed. In rev-vdW-DF2 that found a state over 0.1 eV lower (3% of a mean formation energy) in 6 of them, by at most 0.8 eV. The larger ones among them had had about 50 to 65 starts on PET-MAD, where later ones have 112."], "first_starts_that_became_something_else_on_PET-MAD": {"cyclo[CH2CH2CH2CHCH]* + H*": 1}, "formation_energy_eV": {"reaction": "5 CH4(g) → cyclo[CH2CH2CH2CH2CH]* + 5.5 H2(g)", "rev-vdW-DF2": 3.27, "r²SCAN+rVV10": 3.87, "optB88-vdW": 3.19, "RPBE": 4.6, "range": "1.41 eV, 38% of their mean size (0.68 eV without RPBE)", "signs": "agree"}, "in_rev-vdW-DF2": {"bonded": "C to 1 Al", "bonds_to_the_slab_Å": {"C1–Al(s)": [2.04]}, "own_bonds_Å": {"C1–C3": 1.55, "C3–C6": 1.54, "C6–C9": 1.53, "C1–C12": 1.54, "C9–C12": 1.53}, "bader_charge_e": -0.84, "bader_charges_e": {"C1": -0.58, "C3": 0.03, "C6": 0.04, "C9": 0.04, "C12": 0.04}, "work_function_eV": {"clean": 3.36, "with_it": 3.43}, "largest_move_of_a_slab_atom_Å": 0.28, "poses_and_their_eV_above_it_on_the_structures_mesh": [["C to 1 Al", 0.0], ["C to 1 Al", 0.03]], "structure_Å": "C1 0.00 0.00 2.32; H2 0.30 -0.99 2.71; C3 0.94 1.07 2.92; H4 1.79 0.62 3.46; H5 1.44 1.71 2.14; C6 0.09 1.97 3.83; H7 0.64 2.36 4.70; H8 -0.28 2.84 3.26; C9 -1.11 1.09 4.21; H10 -0.82 0.37 4.99; H11 -1.97 1.67 4.58; C12 -1.38 0.34 2.90; H13 -2.03 -0.54 3.02; H14 -1.95 1.04 2.23; Al(s) 0.05 -0.19 0.28"}, "run_times": ["a search for a fragment's poses with the learned potential PET-MAD (98 atoms): 531 s on 16 vCPUs (AMD EPYC).", "relaxations with a learned potential, and not DFT (98 atoms): 19 s on one shared H100.", "rev-vdW-DF2 relaxation of a slab, 6 runs (84 to 98 atoms): 28 to 298 s each on 16 vCPUs (AMD EPYC).", "rev-vdW-DF2 single point on a slab, with a search for lower electronic states, 3 runs (84 to 98 atoms): 16 to 222 s each on 16 vCPUs (AMD EPYC).", "r²SCAN+rVV10 single point on a slab, with a search for lower electronic states, 2 runs (84 to 98 atoms): 105 to 160 s each on 16 vCPUs (AMD EPYC).", "optB88-vdW single point on a slab, with a search for lower electronic states, 2 runs (84 to 98 atoms): 30 to 59 s each on 16 vCPUs (AMD EPYC).", "RPBE single point on a slab, with a search for lower electronic states, 2 runs (84 to 98 atoms): 25 to 51 s each on 16 vCPUs (AMD EPYC).", "rev-vdW-DF2 force constants of an adsorbate by finite differences in the DFT code, 3 runs (98 atoms): 378 to 597 s each on 16 vCPUs (AMD EPYC)."]}